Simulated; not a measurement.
{"formula": "La3NiWO6S3", "space_group": "P6_3/m", "property": "band gap", "method": {"name": "HSE06, without phonons or spin–orbit coupling", "program": "The DFT code, with its own PAW data", "known_error": "In our tests on 44 magnetic insulators of 3d metals, HSE06 missed the measured gap, mostly an edge of absorption, by 0.7 eV on average, and was usually too wide."}, "notes": ["HSE06 can hold up moments and open a false gap in a compound that is really a metal, as many with one d electron or a mixed valence are.", "HSE06 with spin–orbit coupling isn't set up here for magnets.", "Spin–orbit coupling, which is left out, may change this gap.", "The remaining notes are on the crystal's structure and ground state.", "Without a U, r²SCAN can turn an insulating oxide or halide with moments into a metal.", "r²SCAN can give a metal moments that are too large, or that the real one lacks, and can choose the wrong order."], "caution": "The crystal's structure or ground state is in some doubt; see the notes after the results.", "values": {"band_gap_eV": 0.6, "gap_type": "between opposite spins", "least_direct_gap_eV": null, "band_gap_with_spin_orbit_eV": null, "sizes_of_the_largest_moments_within_atomic_spheres_μB": {"Ni": 1.31}}, "structure": {"cell": {"a": 9.415, "c": 5.526}, "sites": [["La", "6h", 0.4056, 0.0896, 0.25], ["Ni", "2b", 0, 0, 0], ["W", "2c", "1/3", "2/3", 0.25], ["O", "12i", 0.1627, 0.5273, 0.0257], ["S", "6h", 0.0451, 0.8265, 0.25]], "relaxed_in": "r²SCAN", "starting_structure": "a calculated one from the Alexandria database"}, "ground_state": {"method": "r²SCAN", "program": "dft", "energy_above_hull_meV_per_atom": 0, "band_gap_eV": 0.0, "band_gap_with_spin_orbit_eV": 0.0, "magnetic_order": "ferromagnetic", "kind_of_order_is_decided_in_this_method": false}, "notes_on_the_results": {"notes": ["The valence top is in the minority spin, and the conduction bottom in the other.", "By itself the majority spin has a gap of 0.73 eV, and the minority spin one of 1.40.", "The band edges were sought over the whole zone, but the least direct gap wasn't.", "HSE06's state is the lowest that the DFT code found in a search among other orbitals, spin states and valences, in the ground state's cell and magnetic order.", "It lies 1.0 meV per atom below the state that HSE06 reaches without a search, which over the whole zone has no gap, or one under 0.05 eV.", "So the result hangs on a very small difference in energy.", "Atoms of Ni whose moments are alike in size in r²SCAN, at about 0.69 μB, have from 0.49 to 1.31 μB in it.", "Its electrons have less symmetry than the structure, which wasn't relaxed in that state.", "A distortion would probably widen the gap.", "The search can miss a lower state, and doesn't try orders of the charges or orbitals that need a larger cell.", "The gap is from a k-mesh of 45 points, and is 2% wider on one of 112.", "The structure was relaxed as a metal's, since r²SCAN leaves it no gap.", "The remaining notes are on the crystal's structure and ground state.", "The magnetic order is undecided, since the lowest states are too close to rank with confidence."]}, "run_times": {"this_property": ["HSE06 single point (28 atoms, 45 k-points, spin-polarised): 78 s on 16 vCPUs (Intel Xeon).", "HSE06 search for a lower state of the electrons (28 atoms, 45 k-points, spin-polarised): 13 min on 16 vCPUs (Intel Xeon).", "HSE06 single point with a search for the band edges (28 atoms, 45 k-points, spin-polarised): 61 s on 16 vCPUs (Intel Xeon).", "HSE06 single point with a search for the band edges, on a denser k-mesh (28 atoms, 112 k-points, spin-polarised): 3.4 min on 16 vCPUs (Intel Xeon).", "HSE06 single point, repeated for the band edges of the state without a search (28 atoms, 45 k-points, spin-polarised): 80 s on 16 vCPUs (Intel Xeon).", "HSE06 single point for the band edges of the state without a search (28 atoms, 45 k-points, spin-polarised): 84 s on 16 vCPUs (Intel Xeon).", "Together these used 5.7 vCPU-hours."]}}